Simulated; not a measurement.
{"formula": "C16H15F6N2P", "space_group": "P-1", "property": "orbital make-up of the electronic states", "method": {"name": "r²SCAN+rVV10, with Löwdin's projections of the states", "program": "our DFT code", "known_error": "In our tests on 61 crystals, our DFT code and VASP agreed within 0.05 eV on a centre and 1 point on a share nine times in ten, but another choice of orbitals often changes a share by 10 to 60% of itself, and typically moves a centre by 0.1 eV, or by 0.3 for an early metal's d and 0.7 for a metal's p."}, "notes": ["Our DFT code projects the states on free atoms' orbitals, made orthogonal by Löwdin's method, and our own script averages over energy, so counts and shares are approximate.", "A shell's centre is the mean energy of the middle 80% of its filled states, over all its element's atoms, and its marks are the means around their 10% and 90% points. Its count includes its share of the bonds, so a formally empty shell has one too.", "Energies are from the valence-band top, and states are counted down to −12 eV. A shell may have gaps between its marks, so its centre is a mean and needn't be a level. Weight in a distant band can pull a mark far out, and the centre too.", "The shares of the highest filled and the lowest empty state are means over any states that are degenerate with them. Those within 0.3 eV can differ, since a flatter band nearby can outweigh that state.", "The rest of the states lies in shells that aren't named, such as most elements' outer s, or in no orbital, as between the atoms.", "The remaining notes are on the crystal's structure and ground state.", "In a crystal of molecules, the gap in r²SCAN+rVV10 was typically 35 to 45% narrower than by G₀W₀ in our tests."], "caution": "Some of these results are doubtful; see the notes after them.", "values": {"filled_shells": {"C 2p": {"electrons_per_atom": 2.8, "centre_eV": -4.34, "lower_mark_eV": -9.0, "upper_mark_eV": -0.5}, "H 1s": {"electrons_per_atom": 0.7, "centre_eV": -5.55, "lower_mark_eV": -9.5, "upper_mark_eV": -2.5}, "P 3p": {"electrons_per_atom": 0.8, "centre_eV": -7.75, "lower_mark_eV": -7.8, "upper_mark_eV": -7.4}, "N 2p": {"electrons_per_atom": 3.0, "centre_eV": -6.2, "lower_mark_eV": -10.7, "upper_mark_eV": -1.9}, "F 2p": {"electrons_per_atom": 5.6, "centre_eV": -4.61, "lower_mark_eV": -7.9, "upper_mark_eV": -2.6}}, "shares_within_0.3_eV_of_the_valence_band_top_percent": {"C 2p": 93, "N 2p": 6, "H 1s": 1, "the rest": 1}, "shares_within_0.3_eV_of_the_conduction_band_bottom_percent": {"C 2p": 79, "N 2p": 15, "H 1s": 1, "the rest": 5}, "shares_of_the_highest_filled_state_percent": {"C 2p": 94, "N 2p": 5, "H 1s": 1, "the rest": 1}, "shares_of_the_lowest_empty_state_percent": {"C 2p": 80, "N 2p": 14, "H 1s": 1, "the rest": 5}}, "structure": {"cell": {"a": 8.977, "b": 9.894, "c": 9.956, "alpha": 111.04, "beta": 92.07, "gamma": 109.3}, "sites": [["C", "2i", 0.0386, 0.4536, 0.1784], ["C", "2i", 0.0434, 0.5982, 0.1865], ["C", "2i", 0.1588, 0.401, 0.1252], ["C", "2i", 0.1608, 0.8406, 0.1413], ["C", "2i", 0.1672, 0.691, 0.1417], ["C", "2i", 0.181, 0.4219, 0.482], ["C", "2i", 0.2083, 0.3478, 0.5699], ["C", "2i", 0.2839, 0.4942, 0.0813], ["C", "2i", 0.2891, 0.639, 0.0899], ["C", "2i", 0.2843, 0.5715, 0.5058], ["C", "2i", 0.3169, 0.0036, 0.3996], ["C", "2i", 0.3391, 0.4241, 0.6839], ["C", "2i", 0.379, 0.1, 0.2322], ["C", "2i", 0.4158, 0.6449, 0.6181], ["C", "2i", 0.4363, 0.1454, 0.4654], ["C", "2i", 0.4441, 0.5726, 0.7078], ["H", "2i", 0.0527, 0.3626, 0.7769], ["H", "2i", 0.061, 0.6188, 0.7892], ["H", "2i", 0.0445, 0.8478, 0.1607], ["H", "2i", 0.078, 0.3629, 0.3951], ["H", "2i", 0.1278, 0.2306, 0.5496], ["H", "2i", 0.1535, 0.2868, 0.1156], ["H", "2i", 0.1813, 0.8509, 0.0376], ["H", "2i", 0.2528, 0.9211, 0.444], ["H", "2i", 0.261, 0.6296, 0.4383], ["H", "2i", 0.3754, 0.4512, 0.0366], ["H", "2i", 0.3604, 0.3662, 0.7525], ["H", "2i", 0.3855, 0.7103, 0.0537], ["H", "2i", 0.3815, 0.1098, 0.1279], ["H", "2i", 0.4505, 0.3701, 0.2077], ["H", "2i", 0.4942, 0.2093, 0.5778], ["P", "2i", 0.2312, 0.0008, 0.7878], ["N", "2i", 0.2837, 0.9782, 0.2548], ["N", "2i", 0.4729, 0.2047, 0.3596], ["F", "2i", 0.0667, 0.938, 0.8449], ["F", "2i", 0.165, 0.851, 0.6342], ["F", "2i", 0.1566, 0.0963, 0.7214], ["F", "2i", 0.3075, 0.9066, 0.8559], ["F", "2i", 0.3007, 0.1517, 0.9423], ["F", "2i", 0.3968, 0.0644, 0.7316]], "relaxed_in": "r²SCAN+rVV10", "starting_structure": "a measured one from the Crystallography Open Database"}, "ground_state": {"method": "r²SCAN+rVV10", "program": "our DFT code", "energy_above_hull_meV_per_atom": 164, "magnetic_order": "none"}, "notes_on_the_results": {"notes": ["What a shell has below the lowest energy that is counted, as in the 2s bands of N, O and F, is left out, so its count can be short. That limit may run through a band here, so the marks and centres of N 2p may depend on it.", "The remaining notes are on the crystal's structure and ground state.", "Its volume ends 5% smaller than in the measured structure from which it began. The calculation leaves out thermal and zero-point expansion."]}, "run_times": {"this_property": ["Our DFT code, r²SCAN+rVV10 single point with density of states (80 atoms, 3×3×3 k-mesh, 294-point k-mesh for the density of states): 11 min on 16 vCPUs (Intel Xeon)."]}}